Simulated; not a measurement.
{"formula": "Ni2Mn3Cr(PO4)6", "space_group": "P1", "property": "refractive index and optical absorption", "method": {"name": "r²SCAN+U by independent particles, moved to HSE06's gap, without excitons, local fields, phonons or spin–orbit coupling", "program": "dft", "known_error": "We have no test on magnets, and in our tests on 54 other crystals with direct gaps over 1.2 eV, it missed the refractive index measured below the gap by 3% on average."}, "notes": ["The onsets share the error of HSE06's gap. In our tests on 44 magnetic insulators of 3d metals, HSE06 missed the measured gap, mostly an edge of absorption, by 0.7 eV on average, and was usually too wide.", "Coordinates of k are in the reciprocal axes of the conventional cell.", "The remaining notes are on the crystal's structure and ground state.", "In our tests on oxides, the gap in r²SCAN with a U missed measured ones by 0.5 eV on average, and was about as often too wide as too narrow.", "r²SCAN+U can choose the wrong magnetic order, or give one to a crystal that really has none.", "With a U, an order of the d orbitals can distort a crystal far more than it really does."], "caution": "Some of these results are doubtful; see the notes after them.", "values": {"refractive_index_at_long_wavelengths": 1.95, "electronic_permittivity": 3.82, "refractive_index_at_589_nm": 2.19, "refractive_index_at_589_nm_by_polarisation": {"at 48° from a": 2.05, "at 56° from b": 2.25, "at 7° from c": 2.26}, "birefringence_at_long_wavelengths": 0.066, "birefringence_at_589_nm": 0.208, "abbe_number": null, "onset_of_direct_absorption_at_1_per_μm_eV": 2.16, "onset_above_band_gap_eV": 0.1, "onset_of_direct_absorption_at_10_per_μm_eV": 2.55, "direct_absorption_at_589_nm_per_μm": 0, "efficiency_of_an_ideal_solar_cell_0.5_μm_thick_by_direct_absorption_percent": 17.8}, "structure": {"cell": {"a": 8.271, "b": 8.301, "c": 8.386, "alpha": 60.45, "beta": 61.02, "gamma": 61.19}, "sites": [["Ni", "1a", 0, 0, 0], ["Ni", "1a", 0.4994, 0.4993, 0.5037], ["Mn", "1a", 0.1351, 0.1425, 0.1471], ["Mn", "1a", 0.6396, 0.6427, 0.6433], ["Mn", "1a", 0.856, 0.8583, 0.8624], ["Cr", "1a", 0.3587, 0.3599, 0.3629], ["P", "1a", 0.0389, 0.751, 0.4663], ["P", "1a", 0.2481, 0.5422, 0.9614], ["P", "1a", 0.4592, 0.0369, 0.7501], ["P", "1a", 0.5413, 0.9569, 0.2513], ["P", "1a", 0.7475, 0.4609, 0.0409], ["P", "1a", 0.9505, 0.2511, 0.5499], ["O", "1a", 0.0472, 0.9178, 0.2666], ["O", "1a", 0.0815, 0.7437, 0.9423], ["O", "1a", 0.1134, 0.3098, 0.5149], ["O", "1a", 0.1919, 0.3776, 0.9928], ["O", "1a", 0.2399, 0.5915, 0.4498], ["O", "1a", 0.2607, 0.0417, 0.9069], ["O", "1a", 0.3066, 0.5115, 0.1202], ["O", "1a", 0.3808, 0.9831, 0.1949], ["O", "1a", 0.4087, 0.5673, 0.7575], ["O", "1a", 0.4494, 0.2399, 0.5902], ["O", "1a", 0.51, 0.119, 0.3062], ["O", "1a", 0.5099, 0.8839, 0.6683], ["O", "1a", 0.5642, 0.7521, 0.4167], ["O", "1a", 0.5887, 0.4483, 0.2407], ["O", "1a", 0.6166, 0.9924, 0.8259], ["O", "1a", 0.6724, 0.5096, 0.8835], ["O", "1a", 0.7443, 0.9362, 0.0869], ["O", "1a", 0.7462, 0.4137, 0.5771], ["O", "1a", 0.8237, 0.6167, 0.9995], ["O", "1a", 0.8817, 0.6779, 0.5049], ["O", "1a", 0.909, 0.2613, 0.0488], ["O", "1a", 0.9348, 0.0833, 0.7523], ["O", "1a", 0.9699, 0.1958, 0.3953], ["O", "1a", 0.997, 0.8183, 0.6256]], "relaxed_in": "r²SCAN+U (U = 2.4 eV on Ni, 1.7 eV on Mn and 1 eV on Cr)", "starting_structure": "a calculated one from the Materials Project"}, "ground_state": {"method": "r²SCAN+U", "program": "dft", "energy_above_hull_meV_per_atom": 30, "magnetic_order": "ferrimagnetic"}, "notes_on_the_results": {"notes": ["Every transition is moved up by 1.31 eV, which makes the least direct gap 2.11 eV, as in HSE06. The band gap in HSE06 is 2.06 eV, and without phonons nothing is absorbed between the two.", "The transition across r²SCAN+U's least direct gap, at a point near k = (−0.01, 0.31, 0.3), is forbidden or nearly so: its Kane energy 2|p|²/m is under 0.01 eV. No transition at that point up to 3.0 eV higher has a mean Kane energy of 1 eV.", "Some polarisation reaches 1 per μm at 2.13 eV, and at 2.33 eV all of them do, a spread of 0.20 eV. The first polarisation lies at 42° from c and the last at 44° from a, 90° apart.", "Up to 9 eV, the mean ε₂, smoothed by 0.1 eV, has peaks of 2.3 at 2.6 eV, 2.2 at 3.9 eV, 2.7 at 5.1 eV and 2.1 at 7.0 eV.", "The mean index rises by 0.4124 from 656 to 486 nm, for an Abbe number of 2.9, which doesn't count, since the crystal absorbs at or near those wavelengths.", "Sunlight (AM1.5G) offers 13.3 mA/cm² above the band gap of 2.06 eV, of which a film 500 nm thick on a mirror, with no reflection at its front, absorbs 11.1. With only the radiative loss of a perfect absorber with that gap, a film's efficiency would be 17.8%. That is as uncertain as the absorption near the edge.", "The shift exceeds the gap that it corrects, so the strength of the absorption near the edge is uncertain. Where that absorption is strong, the index is uncertain too, even at long wavelengths. In a magnet one shift for all transitions is crude, and those within an ion's own shell, which colour many such crystals, are missing.", "The remaining notes are on the crystal's structure and ground state.", "The crystal's relaxation began in space group R3 with 36 atoms in the primitive cell, and didn't keep that symmetry."]}, "run_times": {"this_property": ["HSE06 single point with band energies (36 atoms, 3×3×3 k-mesh, bands at 10 k-points, spin-polarised): 5.0 min on 16 vCPUs (Intel Xeon 6975P-C).", "r²SCAN+U single point with independent-particle optics (36 atoms, 120 k-points, 60-point k-mesh for the optics, 260 bands, k·p interpolation between the k-points, spin-polarised): 5.7 min on 16 vCPUs (Intel Xeon).", "r²SCAN+U single point with independent-particle optics (36 atoms, 120 k-points, 1 k-point for the optics, 75 empty bands, spin-polarised): 5.8 min on 16 vCPUs (AMD EPYC).", "Together these used 4.4 vCPU-hours."]}}